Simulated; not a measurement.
{"formula": "MgMnF4", "space_group": "P2_1/c", "property": "effective masses", "method": {"name": "r²SCAN+U without spin–orbit coupling or phonons, as the bare bands' conductivity masses, averaged over each edge's carriers at 300 K", "program": "The DFT code and BoltzTraP2 26.3.1"}, "notes": ["A carrier's mass is the harmonic mean over directions.", "The distance to the next band is the least at one k-point, among the states within 0.1 eV of the edge.", "The moments are held in their order, which a real crystal may have lost at 300 K. Another order, even of nearly the same energy, can halve or double a heavy mass.", "Values are capped at 50 mₑ. A heavier mass is only rough, and the interpolation's noise can make it far too light.", "These masses can depend strongly on the U, and with the same U two codes differed by a quarter in one of our tests. Real carriers in such a crystal may hop as small polarons, which are left out.", "The remaining notes are on the crystal's structure and ground state.", "In our tests on five chlorides and bromides, the gap in r²SCAN with a U was up to 1.5 eV too narrow. We have tested no fluoride, whose gap may be several eV too narrow.", "r²SCAN+U can choose the wrong magnetic order, or give one to a crystal that really has none."], "caution": "Some of these results are doubtful; see the notes after them.", "structure": {"cell": {"a": 5.688, "b": 4.787, "c": 5.672, "beta": 111.6}, "sites": [["Mg", "2a", 0, 0, 0], ["Mn", "2d", 0.5, 0, 0.5], ["F", "4e", 0.1367, 0.2054, 0.3331], ["F", "4e", 0.3374, 0.6767, 0.6328]], "relaxed_in": "r²SCAN+U (U = 1.7 eV on Mn)", "starting_structure": "a calculated one from the Alexandria database"}, "values": {"electron_mass_mₑ": 0.56, "electron_masses_by_direction_mₑ": {"at 5° from [101]": 0.54, "along b": 0.56, "at 5° from [10−1]": 0.57}, "electron_density_of_states_mass_mₑ": 0.55, "effective_density_of_conduction_states_at_300_K_per_cm3": 1e+19, "distance_to_the_next_conduction_band_of_its_spin_eV": 1.03, "hole_mass_mₑ": 35, "hole_masses_by_direction_mₑ": {"at 2° from c": 15, "along b": "over 50", "at 2° from the normal to the bc plane": "over 50"}, "hole_density_of_states_mass_mₑ": 25, "effective_density_of_valence_states_at_300_K_per_cm3": 3.1e+21, "distance_to_the_next_valence_band_of_its_spin_eV": 0.0}, "ground_state": {"method": "r²SCAN+U", "program": "dft", "energy_above_hull_meV_per_atom": 7, "magnetic_order": "antiferromagnetic"}, "notes_on_the_results": {"notes": ["Holes: 14.6 mₑ at 2° from c, 81 along b and 250 at 2° from the normal to the bc plane, with a harmonic mean of 35.3. Their density-of-states mass, with all bands and valleys, is 24.9 mₑ. At the edge's own wavevector, the next band of its spin lies 0.01 eV lower. Among the states within 0.1 eV of the edge, that vertical distance falls to zero.", "The magnetic cell is twice as large as the crystal's primitive cell. That folds the bands, so the next band can be the same one, brought from another wavevector."], "on_the_method": {"known_error": "We have no test on magnets or on bands as narrow as its holes', whose masses depend strongly on the functional and the U, and whose real carriers often hop as small polarons."}}, "run_times": {"this_property": ["r²SCAN+U single point with band energies, 6 runs (24 atoms, 128 k-points, spin-polarised): from 15 s (bands at 1 k-point) to 51 s (bands at 320 k-points) on 16 vCPUs (AMD EPYC), summing to 3.0 min.", "BoltzTraP2, band interpolation and Boltzmann transport (24 atoms, 10 bands, 271 irreducible k-points): 8 s on 4 vCPUs (AMD EPYC).", "Together these used 49 vCPU-minutes."]}}